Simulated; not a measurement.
{"formula": "BaCaAs2", "space_group": "P-6m2", "property": "Seebeck coefficient against doping and temperature", "of": {"carriers": "holes"}, "method": {"name": "Boltzmann equation at a constant relaxation time, on HSE06's bands with spin–orbit coupling, as our own script fitted them to its levels and r²SCAN's", "program": "The DFT code and BoltzTraP2 26.3.1", "known_error": "In our tests on five undoped semimetals at 300 K, it had the wrong sign in two, and missed the measured coefficients by 8 to 79 μV/K, while it gave another, Fe₂VAl, a false gap of about 1 eV. In later tests with the DFT code on ScAs and WSi₂, whose bands overlap by over 1 eV, it had the right signs, and missed their small coefficients by up to 7 μV/K. In our tests on 16 doped crystals with gaps under 1 eV in r²SCAN, it missed 66 measured coefficients by 20 μV/K in the median, and nine in ten by under 70."}, "notes": ["BoltzTraP2 interpolated the bands from 142 k-points that symmetry leaves distinct, and misses further points near the edges by about 1 meV.", "The undoped values hang on the gap, and the coefficient above all on the assumption that electrons and holes have the same relaxation time. At 300 K they hold only for a perfect crystal, since a real one's defects can outnumber so few carriers.", "Each mass is that of one parabolic band with as many holes and the same conductivity or Seebeck coefficient. Those are of the holes alone, and count the undoped crystal's own among them.", "The values without an axis are for grains of all orientations side by side.", "While one sign of carrier conducts, the coefficient depends on how the relaxation time changes with energy, and not on its length. The second set of values has scattering in proportion to the density of states, which in doped crystals missed measurements by more, nearly always falling short, and sometimes had the wrong sign.", "Doping only moves the Fermi level in the static crystal's bands, which is crude at 10²¹ per cm³. Phonon drag and polarons are left out, and whether the crystal can be so doped or so heated isn't calculated."], "caution": "Some of these results are doubtful; see the notes after them.", "values": {"net_doping_per_cm3": [1e+18, 1e+19, 1e+20, 1e+21], "seebeck_coefficient_microvolt_per_K": {"300 K": [433, 240, 89, 33], "600 K": [234, 336, 168, 73], "900 K": [-157, 206, 231, 113]}, "seebeck_coefficient_with_scattering_by_density_of_states_microvolt_per_K": {"300 K": [377, 189, 46, -2], "600 K": [2, 260, 94, -3], "900 K": [-256, -8, 134, 10]}, "seebeck_coefficient_by_axis_microvolt_per_K": {"a": {"300 K": [433, 241, 89, 35], "600 K": [417, 341, 170, 75], "900 K": [121, 341, 236, 114]}, "c": {"300 K": [432, 240, 88, 31], "600 K": [42, 329, 165, 70], "900 K": [-286, 54, 224, 111]}}, "conductivity_over_relaxation_time_1e18_per_ohm_m_s": {"300 K": [0.043, 0.43, 3.9, 26], "600 K": [0.058, 0.39, 3.6, 24], "900 K": [0.42, 0.46, 3.1, 22]}, "conductivity_over_relaxation_time_by_axis_1e18_per_ohm_m_s": {"a": {"300 K": [0.04, 0.39, 3.6, 25], "600 K": [0.045, 0.36, 3.3, 24], "900 K": [0.2, 0.37, 2.9, 21]}, "c": {"300 K": [0.05, 0.49, 4.4, 28], "600 K": [0.085, 0.44, 4.1, 26], "900 K": [0.86, 0.65, 3.5, 23]}}, "undoped_seebeck_coefficient_microvolt_per_K": {"300 K": -409, "600 K": -249, "900 K": -200}, "undoped_seebeck_coefficient_with_scattering_by_density_of_states_microvolt_per_K": {"300 K": -605, "600 K": -353, "900 K": -270}, "undoped_seebeck_coefficient_by_axis_microvolt_per_K": {"a": {"300 K": 68, "600 K": 64, "900 K": 64}, "c": {"300 K": -628, "600 K": -385, "900 K": -308}}, "undoped_conductivity_over_relaxation_time_1e18_per_ohm_m_s": {"300 K": 0.0003, "600 K": 0.058, "900 K": 0.45}, "undoped_conductivity_over_relaxation_time_by_axis_1e18_per_ohm_m_s": {"a": {"300 K": 0.00014, "600 K": 0.026, "900 K": 0.19}, "c": {"300 K": 0.00062, "600 K": 0.12, "900 K": 0.96}}, "undoped_carriers_of_each_sign_per_cm3": {"300 K": 1800000000000000.0, "600 K": 3.8e+17, "900 K": 3.2e+18}, "fermi_level_below_the_valence_band_top_eV": {"300 K": [-0.06, 0.0, 0.11, 0.37], "600 K": [-0.18, -0.07, 0.08, 0.34], "900 K": [-0.24, -0.16, 0.03, 0.3]}, "conductivity_mass_in_electron_masses": {"300 K": [0.66, 0.66, 0.73, 1.1], "600 K": [0.73, 0.73, 0.79, 1.2], "900 K": [0.85, 0.85, 0.91, 1.3]}, "seebeck_mass_in_electron_masses": {"300 K": [0.62, 0.63, 0.67, 1.1], "600 K": [0.7, 0.71, 0.78, 1.3], "900 K": [0.85, 0.86, 0.92, 1.4]}, "highest_power_factor_over_relaxation_time_1e10_W_per_m_K2_s": {"300 K": 3.7, "600 K": 13, "900 K": 28}, "doping_at_that_power_factor_per_cm3": {"300 K": 4e+20, "600 K": 1e+21, "900 K": 1e+21}, "seebeck_coefficient_at_that_power_factor_microvolt_per_K": {"300 K": 52, "600 K": 73, "900 K": 113}, "with_a_coefficient_of_at_least_100_microvolt_per_K": {"highest_power_factor_over_relaxation_time_1e10_W_per_m_K2_s": {"300 K": 3.2, "600 K": 13}, "doping_at_that_power_factor_per_cm3": {"300 K": 5e+19, "600 K": 4e+20}, "seebeck_coefficient_at_that_power_factor_microvolt_per_K": {"300 K": 130, "600 K": 100}}, "gap_of_these_bands_eV": 0.44}, "structure": {"cell": {"a": 4.751, "c": 6.362}, "sites": [["Ba", "1a", 0, 0, 0], ["Ca", "1d", "1/3", "2/3", 0.5], ["As", "2i", "2/3", "1/3", 0.3019]], "relaxed_in": "r²SCAN+rVV10", "starting_structure": "a calculated one from the Open Quantum Materials Database"}, "ground_state": {"method": "r²SCAN+rVV10", "program": "dft", "energy_above_hull_meV_per_atom": 2, "magnetic_order": "none"}, "notes_on_the_results": {"notes": ["The bands are r²SCAN's, corrected by a fit to HSE06's own levels at 46 k-points. Near the edges the fit misses a point that is left out of it by about 1 meV, on average.", "The bands have a gap of 0.44 eV, against a gap of 0.15 eV in r²SCAN with spin–orbit coupling.", "Within 0.3 eV of their top, the valence bands have maxima at Γ (one valley) and at Γ (one valley, 0.19 eV lower).", "The undoped crystal's own electrons and holes change the coefficient by 10 μV/K or more up to 10¹⁸ per cm³ at 600 K and up to 10¹⁹ at 900 K, and the second set's often at heavier doping and lower temperature too. Those values, of which some even have their sign reversed, hang on the gap, and on giving electrons and holes the same relaxation time.", "The highest power factor is sought among the dopings of 10¹⁷ to 10²¹ per cm³ that give the coefficient the carriers' own sign, and leave the Fermi level within 0.5 eV of the gap. At 600 and 900 K it is still rising at one of those limits. At 300 and 600 K its coefficient is under 100 μV/K in size, so the carriers' own conduction of heat would leave a poor thermoelectric.", "The remaining notes are on the crystal's structure and ground state.", "In r²SCAN+rVV10, a gap as narrow as this crystal's is often half the real one, or less."]}, "run_times": {"this_property": ["r²SCAN single point, 2 runs (4 atoms): 5 s (100 k-points) and 7 s (384 k-points) on 4 vCPUs (AMD EPYC).", "r²SCAN single point with band energies, 2 runs (4 atoms, 245 k-points): 9 s (bands at 12 k-points) and 21 s (bands at 104 k-points) on 4 vCPUs (AMD EPYC).", "r²SCAN+SOC single point with band energies, 5 runs (4 atoms, 180 k-points): from 11 s (bands at 15 k-points) to 19 s (bands at 37 k-points) on 4 vCPUs, summing to 67 s.", "r²SCAN+SOC single point with band energies (4 atoms, 180 k-points, bands at 82 k-points): 14 s on 16 vCPUs (AMD EPYC).", "Gaussian-process model of a hybrid's correction to the bands, 3 runs: 1 s each on 4 vCPUs (AMD EPYC), summing to 3 s.", "HSE06+SOC single point with band energies, 2 runs (4 atoms, 100 k-points, light settings): 86 s (bands at 18 k-points) and 1.7 min (bands at 13 k-points) on 16 vCPUs (AMD EPYC).", "BoltzTraP2, band interpolation and Boltzmann transport (4 atoms, 6 bands, 142 irreducible k-points): 16 s on 4 vCPUs (AMD EPYC).", "BoltzTraP2, band interpolation and search for valleys (4 atoms, 6 bands, 142 irreducible k-points): 17 s on 4 vCPUs (AMD EPYC).", "Together these used 63 vCPU-minutes."]}}